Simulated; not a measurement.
{"formula": "Sc3AuAl3Sn2", "space_group": "P-62m", "property": "plasma frequency and Fermi velocity", "method": {"name": "r²SCAN", "program": "The DFT code and BoltzTraP2 26.3.1", "known_error": "In our tests on 28 metals, its plasma frequencies missed the measured ones by 13% in the median and were mostly too high, most of all in the magnets Fe and FeSn, at 1.7 and 2.6 times the measured."}, "notes": ["BoltzTraP2 interpolated the bands from 126 irreducible k-points. The sums over the Fermi surface are at 300 K, without spin–orbit coupling. The plasma frequency is Drude's, unscreened. All electrons are taken to have one mean free path λ, which isn't calculated. Correlations that make electrons heavier are left out."], "values": {"plasma_frequency_eV": 3.6, "rms_fermi_velocity_1e5_m_per_s": 3.91, "resistivity_times_mean_free_path_1e-16_ohm_m2": 15.8, "lowest_plasma_frequency_eV": 2.68, "highest_plasma_frequency_eV": 3.98, "resistivity_times_mean_free_path_along_best_axis_1e-16_ohm_m2": 13.2, "resistivity_times_mean_free_path_along_worst_axis_1e-16_ohm_m2": 26.5}, "structure": {"cell": {"a": 7.08, "c": 4.15}, "sites": [["Sc", "3f", 0.3986, 0, 0], ["Au", "1a", 0, 0, 0], ["Al", "3g", 0.7675, 0, 0.5], ["Sn", "2d", "1/3", "2/3", 0.5]], "relaxed_in": "r²SCAN", "starting_structure": "a calculated one from the Alexandria database"}, "ground_state": {"method": "r²SCAN", "program": "dft", "energy_above_hull_meV_per_atom": 59, "magnetic_order": "none"}, "notes_on_the_results": {"notes": ["The plasma frequency is 3.98 eV in the ab plane and 2.68 along c, with a root mean square of 3.60. On their own k-mesh, these sums have 0.65 states per eV and atom at the Fermi level.", "The resistivity times λ is 13.2 × 10⁻¹⁶ Ω m² in the ab plane and 26.5 along c, with a harmonic mean of 15.8."]}, "run_times": {"this_property": ["r²SCAN single point with band energies (9 atoms, 360 k-points, bands at 48 k-points): 23 s on 4 vCPUs (AMD EPYC).", "r²SCAN single point with band energies, 2 runs (9 atoms, 360 k-points): 11 s (bands at 126 k-points) and 15 s (bands at 320 k-points) on 16 vCPUs (AMD EPYC).", "BoltzTraP2, band interpolation and Boltzmann transport, 2 runs (9 atoms, 3 bands): 3 s (48 irreducible k-points) and 3 s (126 irreducible k-points) on 4 vCPUs (AMD EPYC).", "Together these used 8.9 vCPU-minutes."]}}